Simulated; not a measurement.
{"formula": "La3Mn2N6", "space_group": "I4/mmm", "property": "magnetocrystalline anisotropy and orbital moments", "method": {"name": "r²SCAN with spin–orbit coupling, in the projected form, by second variation, summed by tetrahedra", "program": "dft", "known_error": "On 20 ferromagnetic metals in our tests, given their measured structures and orders, it had the measured easy direction for 16 and the anisotropy constant within a factor of two for 10, but another order can reverse its sign. r²SCAN has no unique form for spins that can tilt. On 60 random magnets with small cells, in the DFT code but with smearing, older PAW data and coarser k-meshes, the spin–orbit part in its multicollinear form, which we trust less, differed from the projected form's by a median of 21%, and had the other sign for 6. In the projected form, second variation came within 10% of self-consistent runs for 56 of the 58 of those that had both."}, "notes": ["The anisotropy is for 0 K, and includes the dipolar energy. We haven't tested the orbital moments against measurements.", "The remaining notes are on the crystal's structure and ground state.", "r²SCAN can give a metal moments that are too large, or that the real one lacks, and can choose the wrong order."], "values": {"anisotropy_constant_MJ_per_m3": 0.37, "anisotropy_energy_meV_per_magnetic_atom": 0.17, "easy_axis": "c", "direction_is_clear_of_the_k_point_error": true, "orbital_moments_μB": {"spins along c": {"Mn": -0.009}, "spins along a": {"Mn": -0.007}}}, "structure": {"cell": {"a": 3.858, "c": 20.177}, "sites": [["La", "2a", 0, 0, 0], ["La", "4e", 0, 0, 0.1798], ["Mn", "4e", 0, 0, 0.3951], ["N", "4e", 0, 0, 0.3054], ["N", "8g", 0, 0.5, 0.0868]], "relaxed_in": "r²SCAN", "starting_structure": "a calculated one from the Alexandria database"}, "ground_state": {"method": "r²SCAN", "program": "dft", "energy_above_hull_meV_per_atom": 36, "magnetic_order": "antiferromagnetic"}, "notes_on_the_results": {"notes": ["In the calculated order, spins are parallel out to 3.86 Å, and opposed in all of the Mn–Mn pairs at 4.23 Å and in none at 5.46 Å. The real crystal's pattern can be another.", "Spin–orbit coupling is added to the collinear state by second variation. In r²SCAN the spin moments within atomic spheres are Mn ±2.20 μB.", "The easy axis is c. Spins at right angles to it, along a, cost 0.173 meV per magnetic atom more, so K = 0.370 MJ/m³, to within about 0.036 from the k-points and how they are summed.", "In meV per magnetic atom, the energy along a less that along c is made of +0.252 from spin–orbit coupling in second variation with smearing, −0.032 from removing the smearing and −0.048 from the dipolar fields between the atoms (without a sample's shape). Half the change in each element's spin–orbit energy is La +0.179, Mn +0.063, N +0.000. That splits what two elements cause together equally between them, and would add up to the first part if second order were exact.", "Orbital moments are means over a site's atoms, projected on orthogonalised (Löwdin) atomic orbitals, in second variation, and positive where parallel to the atom's spin.", "The dipolar part is summed over the spin density of the run without spin–orbit coupling. It leaves out each atom's field on itself, taking an atom to be all the points that lie nearest to it.", "In its projected form, r²SCAN sees the spin density only along the direction that is being tested, so a tilt of the spins away from that direction has no exchange field.", "The finest k-mesh has 7,776 points. The directions' energies are summed on it by tetrahedra, which have no smearing but converge more slowly with the k-mesh. The density, the spin and orbital moments and the elements' shares have a Gaussian smearing of 0.1 eV. The PAW data and the cutoff, of 561 eV, are the defaults of the DFT code."]}, "run_times": {"this_property": ["r²SCAN single point (11 atoms, 288 k-points, spin-polarised): 28 s on 4 vCPUs (Intel Xeon).", "NumPy and SciPy, dipolar sum over the spin density: 5 s on 4 vCPUs (Intel Xeon).", "r²SCAN single point with force-theorem magnetic anisotropy, continued from the converged state, 2 runs (11 atoms, 288 k-points, spin-polarised): 4.1 min (2,304-point k-mesh for the non-self-consistent bands) and 9.2 min (7,776-point k-mesh for the non-self-consistent bands) on 4 vCPUs (Intel Xeon).", "Together these used 55 vCPU-minutes."]}}